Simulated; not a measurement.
{"formula": "ZrSi2", "space_group": "Cmcm", "property": "relaxed structure and ground state", "method": {"name": "r²SCAN", "program": "dft", "in_general": "The crystal is relaxed with density functional theory in a plane-wave PAW code, using r²SCAN, a meta-GGA functional, with spin. DFT starts from a learned potential's guess (PET-MAD or PET-OMat) where that lies near the starting structure, and from the starting structure too where the guess goes far. A few collinear magnetic orders are tried wherever a moment survives, and the relaxation keeps the starting symmetry unless such an order lowers it. All this is at 0 K, for perfectly ordered crystals, without zero-point energy, spin–orbit coupling, a Hubbard U or long-range dispersion forces."}, "structure": {"cell": {"a": 3.687, "b": 14.868, "c": 3.666}, "sites": [["Zr", "4c", 0, 0.1059, 0.25], ["Si", "4c", 0, 0.4483, 0.25], ["Si", "4c", 0, 0.7498, 0.25]], "relaxed_in": "r²SCAN", "starting_structure": "a measured one from the Crystallography Open Database", "before_relaxation": {"space_group": "Cmcm", "cell": {"a": 3.706, "b": 14.735, "c": 3.672}, "sites": [["Zr", "4c", 0, 0.1054, 0.25], ["Si", "4c", 0, 0.4478, 0.25], ["Si", "4c", 0, 0.7504, 0.25]]}}, "values": {"volume_Å3_per_atom": 16.75, "density_g_per_cm3": 4.87, "formation_energy_eV_per_atom": -0.658, "cohesive_energy_eV_per_atom": 5.67, "band_gap_eV": 0.0, "magnetic_order": "none"}, "measured": ["Measured at an unlisted temperature: a = 3.706 Å, b = 14.735 Å and c = 3.672 Å (Zatorska et al., Journal of Alloys and Compounds 346, 154, 2002; COD 1532424). The relaxed volume is 0.2% larger. In the measured cell, the relaxed fractional coordinates put every atom within 0.01 Å of its measured place."], "notes_on_the_results": {"notes": ["Relaxed ZrSi₂: space group Cmcm, 6 atoms in the primitive cell, 16.75 Å³ per atom, 4.87 g/cm³", "Neighbours: Zr has 10 Si (4 at 2.72, 4 at 2.82 and 2 at 2.98 Å) and 6 Zr (2 at 3.64, 2 at 3.67 and 2 at 3.69 Å). Si1 has 2 Si at 2.39 Å (100° apart) and 6 Zr (4 at 2.72 and 2 at 2.98 Å). Si2 has 4 Si at 2.60 Å and 4 Zr at 2.82 Å.", "Formation energy: −0.658 eV per atom, from ω-Zr (space group P6/mmm, lower in r²SCAN than its usual form) and Si (space group Fd-3m).", "Cohesive energy: 5.67 eV per atom, from free atoms. The elements' own are Zr 5.69, Si 4.67. The calculated values leave out spin–orbit coupling.", "Magnetism: no moments. No lower state came from starting with parallel spins.", "Band gap (r²SCAN): none, so it is a metal. Its electrons could fill whole bands, but these overlap the next by at least 1.09 eV. The density of states at the Fermi level, averaged over about 0.1 eV, is 0.21 per eV per atom."]}, "run_times": {"this_calculation": ["r²SCAN single point, 5 runs (6 atoms): from 3 s (320 k-points, light settings) to 50 s (320 k-points, spin-polarised, light settings) on 4 vCPUs (Intel Xeon), summing to 1.8 min.", "r²SCAN relaxation (6 atoms, 384 k-points, 6 steps): 32 s on 4 vCPUs (Intel Xeon).", "r²SCAN relaxation (6 atoms, 896 k-points, 4 steps): 8 s on 16 vCPUs (AMD EPYC).", "r²SCAN single point with band energies (6 atoms, 448 k-points, bands at 351 k-points): 4 s on 16 vCPUs (AMD EPYC).", "Together these used 12 vCPU-minutes."]}}